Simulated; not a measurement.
{"formula": "InGaS3", "space_group": "Cmc2_1", "property": "point defect", "of": {"defect": "Si on Ga's site"}, "method": {"name": "DD-RSH-CAM supercell at one k-point, with the atoms held where r²SCAN+rVV10 left them after a search in PBEsol, and corrected for its size", "program": "VASP 6.6.1, with our DFT code for the band gap and the permittivities, and pydefect 0.10.1 for the correction", "known_error": "Seventeen donors' levels were 0.19 eV from measured ones on average, but the six deeper than 0.1 eV were 0.4 off and the worst 1.7."}, "notes": ["Charges from +1 to −1 were calculated, in a supercell of 50 atoms whose images lie 9.7 Å apart. There, at one mean-value k-point, away from Γ, VASP relaxed eleven defect structures with PBEsol, and then, with r²SCAN+rVV10, the best at each charge that the defect held. A relaxation stops, often at its first step in the second functional, once it is predicted to gain under 4 meV more in the first or 8 meV in the second, and that gain is counted. One that runs out of steps may have up to 50 meV left. The size correction (after Kumagai and Oba) uses a static permittivity of 6.7 to 12.6 by axis.", "Only the nearest neighbours are listed, so longer bonds may be left out.", "A shallow level's depth isn't the hybrid's own, since the model takes its mass and permittivity from the study in r²SCAN.", "The remaining notes are on the crystal's structure and ground state.", "The gap in r²SCAN+rVV10 is typically 20 to 30% too narrow, by our tests."], "structure": {"cell": {"a": 3.763, "b": 19.235, "c": 6.157}, "sites": [["In", "4a", 0, 0.1667, 0], ["Ga", "4a", 0, 0.3856, 0.0555], ["S", "4a", 0, 0.0646, 0.7064], ["S", "4a", 0, 0.2797, 0.2402], ["S", "4a", 0, 0.3969, 0.6948]], "relaxed_in": "r²SCAN+rVV10", "starting_structure": "a calculated one from the Materials Project"}, "values": {"host_band_gap_eV": 3.24, "stable_charges": [1, 0], "further_charges_may_be_stable": true, "transition_levels": [{"charges": "+1/0", "above_valence_band_eV": 3.21, "below_conduction_band_eV": 0.04, "kind": "shallow donor"}]}, "ground_state": {"method": "r²SCAN+rVV10", "program": "our DFT code", "energy_above_hull_meV_per_atom": 0, "magnetic_order": "none"}, "notes_on_the_results": {"notes": ["VASP then ran DD-RSH-CAM on three of the defect's structures and on the perfect cell, with the atoms held. Those are the states that were stable in r²SCAN or might become so, and the hybrid hasn't tested any other charge. The valence-band top is the perfect cell's highest level, moved by r²SCAN's step from its k-point to the true top, and the gap of 3.2 eV is DD-RSH-CAM's by our DFT code. DD-RSH-CAM's share of exact exchange falls from 100% at short range to 17% at long range, which is the inverse of the crystal's electronic permittivity, and is half way between at 0.4 Å.", "As the Fermi level rises through the gap, the defect's charge goes from +1 to 0. (+1/0) is shallow: no deeper state of its electron was found, and a hydrogen-like model with a calculated band mass of 0.25 free-electron masses binds it by roughly 0.035 eV. No negative state was found to be stable in the gap (but no starting structure put a second electron into the first one's distortion).", "Counting from the valence-band top, the study from r²SCAN+rVV10's energies, in HSE06's gap of 2.8 eV, has (+1/0) at 2.61 eV. That puts (+1/0) 0.16 eV below HSE06's conduction-band bottom. That study's energy at a charge of 0 isn't plain r²SCAN's, whose self-interaction tends to spread a carrier. The trapped electron's energy is taken from its orbital, as calculated in the same structure without that carrier. Not all of that study's levels are settled.", "At a charge of +1, it has 4 S at 2.10 to 2.18 Å, where Ga had 4 S at 2.23 to 2.33 Å."]}, "run_times": {"this_property": ["Our DFT code, r²SCAN DFPT permittivity and Born charges with their ground state (10 atoms, 60 k-points, further k-points of its own for the field's response): 32 s on 4 vCPUs (AMD EPYC 9R45).", "Our DFT code, RPA@r²SCAN dielectric matrix at one q-point with its ground state (10 atoms, 6 k-points, 930 empty bands, 150 eV screening cutoff): 39 s on 16 vCPUs (AMD EPYC).", "Our DFT code, DD-RSH-CAM single point (10 atoms, 48 k-points): 55 s on 16 vCPUs (AMD EPYC).", "Our DFT code, DD-RSH-CAM's screened stand-in single point with band energies (10 atoms, 48 k-points, bands at 4 k-points): 71 s on 16 vCPUs (AMD EPYC).", "Our DFT code, r²SCAN single point, 2 runs (10 atoms): 9 s (40 k-points) and 22 s (200 k-points) on 4 vCPUs (AMD EPYC).", "Our DFT code, r²SCAN single point with band energies, 3 runs (10 atoms): from 12 s (40 k-points, bands at 14 k-points) to 25 s (40 k-points, bands at 63 k-points) on 4 vCPUs (AMD EPYC), summing to 50 s.", "Our DFT code, HSE06 single point with band energies (10 atoms, 48 k-points, bands at 4 k-points): 66 s on 16 vCPUs (AMD EPYC).", "Our DFT code, r²SCAN DFPT Γ-point phonons, permittivity and Born charges with their ground state (10 atoms, 60 k-points, further k-points of its own for the field's response): 38 s on 16 vCPUs (AMD EPYC).", "pydefect, finite-size charge corrections, 20 runs: 2 to 3 s each on 4 vCPUs (AMD EPYC), summing to 49 s.", "Its runs, timed or not, include those on the perfect crystal, and the semilocal search for the defect's structures."]}}